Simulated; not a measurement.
{"formula": "Cs2CdSn3Se8", "space_group": "P2_12_12_1", "property": "relaxed structure and ground state", "method": {"name": "LDA", "program": "dft", "in_general": "The crystal is relaxed with density functional theory in a plane-wave PAW code, using LDA, the local density approximation, with spin. DFT starts from a learned potential's guess (PET-MAD or PET-OMat) where that lies near the starting structure, and from the starting structure too where the guess goes far. A few collinear magnetic orders are tried wherever a moment survives, and the relaxation keeps the starting symmetry unless such an order lowers it. All this is at 0 K, for perfectly ordered crystals, without zero-point energy, spin–orbit coupling, a Hubbard U or long-range dispersion forces.", "caveats": ["Its PAW files were made for PBE, and in tests two programs' LDA formation energies typically differed by 0.01 eV per atom, and by 0.02 in oxides."]}, "values": {"volume_Å3_per_atom": 30.72, "density_g_per_cm3": 5.27, "formation_energy_eV_per_atom": -0.623, "band_gap_eV": 0.86, "least_direct_gap_eV": 0.86, "magnetic_order": "none"}, "structure": {"cell": {"a": 7.782, "b": 12.194, "c": 18.128}, "sites": [["Cs", "4a", 0.2362, 0.1824, 0.1577], ["Cs", "4a", 0.2512, 0.8831, 0.0487], ["Cd", "4a", 0.0161, 0.997, 0.3443], ["Sn", "4a", 0.0036, 0.4818, 0.6533], ["Sn", "4a", 0.2315, 0.4178, 0.9835], ["Sn", "4a", 0.2431, 0.4355, 0.3243], ["Se", "4a", 0.0142, 0.1256, 0.951], ["Se", "4a", 0.023, 0.1186, 0.7383], ["Se", "4a", 0.0328, 0.8695, 0.2281], ["Se", "4a", 0.0433, 0.8629, 0.4564], ["Se", "4a", 0.2361, 0.6355, 0.1621], ["Se", "4a", 0.2344, 0.6254, 0.9596], ["Se", "4a", 0.2453, 0.8536, 0.8512], ["Se", "4a", 0.2503, 0.6434, 0.3488]], "relaxed_in": "LDA", "starting_structure": "a measured one from the Crystallography Open Database", "before_relaxation": {"space_group": "P2_12_12_1", "cell": {"a": 7.934, "b": 12.734, "c": 18.539}, "sites": [["Cs", "4a", 0.2448, 0.1832, 0.1571], ["Cs", "4a", 0.2498, 0.8736, 0.0512], ["Cd", "4a", 0.0209, 0.9972, 0.3468], ["Sn", "4a", 0.01, 0.4796, 0.6529], ["Sn", "4a", 0.2336, 0.427, 0.9847], ["Sn", "4a", 0.2373, 0.4468, 0.3217], ["Se", "4a", 0.0069, 0.115, 0.9499], ["Se", "4a", 0.0128, 0.1049, 0.7381], ["Se", "4a", 0.0255, 0.8781, 0.2302], ["Se", "4a", 0.0344, 0.8698, 0.4599], ["Se", "4a", 0.2333, 0.6292, 0.1587], ["Se", "4a", 0.2357, 0.6217, 0.9516], ["Se", "4a", 0.2375, 0.8613, 0.8516], ["Se", "4a", 0.241, 0.6423, 0.3559]]}}, "measured": ["Measured at an unlisted temperature: a = 7.934 Å, b = 12.734 Å and c = 18.539 Å (Morris et al., Chemistry of Materials, 2013; COD 4001813). The relaxed volume is 8.2% smaller. In the measured cell, the relaxed fractional coordinates put every atom within 0.20 Å of its measured place."], "notes_on_the_results": {"notes": ["Relaxed Cs₂CdSn₃Se₈: space group P2_12_12_1, 56 atoms in the primitive cell, 30.72 Å³ per atom, 5.27 g/cm³", "Neighbours: Cs1 has 11 Se at 3.54 to 4.37 Å, 1 Cs at 4.15 Å, 2 Sn at 4.27 and 4.32 Å and 2 Cd at 4.31 and 4.41 Å [1 more Se at 4.95 Å]. Cs2 has 9 Se at 3.54 to 4.03 Å. Cd has 4 Se (1 at 2.59, 1 at 2.60 and 2 at 2.62 Å) [CdSe₄ tetrahedron, angles 95 to 120°]. Sn1, Sn2 and Sn3 have 4 Se at 2.48 to 2.59 Å [SnSe₄ tetrahedron, angles 97 to 119°]. Se1 and Se6 have 2 Sn at 2.56 to 2.58 Å (83 to 99° apart) and 3 Cs at 3.54 to 4.18 Å. Se2 has 2 Sn at 2.54 and 2.59 Å (96° apart) and 3 Cs (1 at 3.80, 1 at 3.86 and 1 at 4.37 Å). Se3 has 1 Sn at 2.48 Å, 1 Cd at 2.62 Å (Sn–Se–Cd 94°) and 3 Cs (1 at 3.67, 1 at 3.72 and 1 at 4.32 Å). Se4 has 1 Sn at 2.49 Å, 1 Cd at 2.62 Å (Sn–Se–Cd 96°) and 3 Cs (1 at 3.72, 1 at 3.87 and 1 at 4.07 Å). Se5 has 1 Sn at 2.48 Å, 1 Cd at 2.59 Å (Sn–Se–Cd 104°) and 1 Cs at 3.66 Å. Se7 has 1 Sn at 2.49 Å, 1 Cd at 2.60 Å (Sn–Se–Cd 97°) and 2 Cs at 3.54 and 3.60 Å. Se8 has 2 Sn at 2.56 and 2.57 Å (83° apart) and 2 Cs at 3.82 and 4.03 Å. The shortest Sn–Sn distance is 3.40 Å and Cd–Sn 3.74 Å.", "Formation energy: −0.623 eV per atom, from bcc Cs (space group Im-3m), hcp Cd (space group P6_3/mmc), white Sn (space group I4_1/amd; LDA puts this form 18 meV per atom lower than grey Sn) and trigonal Se (space group P3_121).", "Magnetism: no moments survive from a start with parallel spins.", "Band gap (LDA): 0.86 eV, direct, at Γ."]}, "run_times": {"this_calculation": ["The learned potential PET-MAD, first guess at the structure, which DFT may not use (56 atoms): 19 s on 4 vCPUs (AMD EPYC).", "LDA single point, 3 runs (56 atoms): from 55 s (32 k-points) to 2.9 min (24 k-points) on 16 vCPUs, summing to 6.0 min.", "LDA relaxation, 2 runs (56 atoms): 58 s (6 k-points, 9 steps) and 63 s (12 k-points, 5 steps) on 16 vCPUs (AMD EPYC).", "LDA single point with band energies, 2 runs (56 atoms, 16 k-points): 1.7 min (bands at 7 k-points) and 12 min (bands at 80 k-points) on 16 vCPUs.", "Together these used 5.7 vCPU-hours."]}}